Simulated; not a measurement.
{"formula": "NpS2Br2", "space_group": "C2/m", "property": "electric field gradients and quadrupole couplings", "method": {"name": "r²SCAN+rVV10", "program": "dft", "known_error": "In our tests on 74 crystals, none a known magnet or with a U, 83 quadrupole couplings lay typically 10% from the measured ones, but small ones can be far off, and in four salts with nearly degenerate d orbitals Fe's Mössbauer splittings were mostly 1.6 to 3 times too large."}, "notes": ["The gradients are for atoms at rest. Vzz is the tensor's principal value of largest size. A coupling is the size of eQVzz/h, for the isotope's tabulated quadrupole moment Q (Stone, IAEA, INDC(NDS)-0833, 2021). A site's number counts its element's sites in the structure's order.", "Spin–orbit coupling is left out, which can move the gradients at and beside Np. In our tests it moved some heavy elements' by next to nothing, and Bi's in Bi₂Se₃ by over half.", "The gradients are those of the magnetic state, whose order, uneven filling of the orbitals or slight distortion can give a site a gradient or an asymmetry that the structure's symmetry forbids. Where it makes a site's atoms differ, the largest is given. An NQR line leaves out the hyperfine field of that order, which would split it.", "The remaining notes are on the crystal's structure and ground state.", "A partly filled 5f shell has several states in r²SCAN, and a calculation can end in one that is up to 0.1 eV per atom above the lowest, with another gap and another ranking of the magnetic orders.", "The ground state's moments on neptunium are the spins alone, without the orbital moments that spin–orbit coupling brings. The real moments on neptunium, and their order, may be quite different, or they may vanish.", "r²SCAN puts the filled 5f levels of neptunium too high and the empty ones too low, so the real gap may be much wider than r²SCAN's, as it was by 1.5 to 2 eV in our tests of three dioxides.", "r²SCAN+rVV10 can choose the wrong magnetic order, or give one to a crystal that really has none."], "caution": "The crystal's structure or ground state is in some doubt; see the notes after the results.", "values": {"sites": {"Np": {"Vzz_1e21_V_per_m2": null}, "S1": {"Vzz_1e21_V_per_m2": 21.3, "asymmetry": 0.14, "isotope": "33S", "quadrupole_coupling_size_MHz": 35.8, "highest_NQR_line_MHz": 18.0}, "S2": {"Vzz_1e21_V_per_m2": 21.1, "asymmetry": 0.13, "isotope": "33S", "quadrupole_coupling_size_MHz": 35.5, "highest_NQR_line_MHz": 17.8}, "Br": {"Vzz_1e21_V_per_m2": -9.32, "asymmetry": 0.69, "isotope": "79Br", "quadrupole_coupling_size_MHz": 69.5, "highest_NQR_line_MHz": 37.4}}}, "structure": {"cell": {"a": 7.076, "b": 12.891, "c": 6.97, "beta": 112.5}, "sites": [["Np", "4g", 0, 0.145, 0], ["S", "4i", 0.1184, 0, 0.3146], ["S", "4i", 0.3085, 0, 0.1551], ["Br", "8j", 0.2415, 0.1942, 0.753]], "relaxed_in": "r²SCAN+rVV10", "starting_structure": "a calculated one from the Alexandria database"}, "ground_state": {"method": "r²SCAN+rVV10", "program": "dft", "energy_above_hull_meV_per_atom": 33, "magnetic_order": "antiferromagnetic"}, "notes_on_the_results": {"notes": ["In 10²¹ V/m², Vzz comes out as +10.2 (asymmetry 0.77) at Np. That isn't given as a value, since the f shell may be partly filled, and this calculation can't be relied on for which of its orbitals are filled.", "By Löwdin's projections, Br's p orbital along the axis of Vzz holds 1.83 electrons, and the two across it 1.72 each on average. These counts move charge from anions to cations, so they compare only between sites with like neighbours, and to about 0.03 electron. In our tests an imbalance of under 0.2 electron followed the gradient poorly.", "The remaining notes are on the crystal's structure and ground state.", "In its magnetic order, a distortion strains the crystal by up to 0.3% and shifts atoms by up to 0.03 Å, which is averaged out in the structure that is given."]}, "run_times": {"this_property": ["r²SCAN+rVV10 single point with electric field gradients (20 atoms, 80 k-points, spin-polarised): 2.9 min on 16 vCPUs (Intel Xeon).", "r²SCAN+rVV10 single point (20 atoms, 80 k-points, spin-polarised): 71 s on 16 vCPUs (AMD EPYC).", "Together these used 66 vCPU-minutes."]}}